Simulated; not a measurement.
{"formula": "UAsP", "space_group": "P4/nmm", "property": "plasma frequency and Fermi velocity", "method": {"name": "r²SCAN", "program": "The DFT code and BoltzTraP2 26.3.1", "known_error": "In our tests on 28 metals, its plasma frequencies missed the measured ones by 13% in the median and were mostly too high, most of all in the magnets Fe and FeSn, at 1.7 and 2.6 times the measured."}, "notes": ["BoltzTraP2 interpolated the bands from 1663 irreducible k-points. The sums over the Fermi surface are at 300 K, without spin–orbit coupling, averaged over magnetic domains. The plasma frequency is Drude's, unscreened. All electrons are taken to have one mean free path λ, which isn't calculated. Correlations that make electrons heavier are left out.", "In reality an actinide's 5f bands are much changed by spin–orbit coupling and by correlation, which are left out, so these figures are only a rough guide wherever those bands reach the Fermi level.", "These are the figures of the magnetic order that is given, and can change much with that order.", "The remaining notes are on the crystal's structure and ground state.", "A partly filled 5f shell has several states in r²SCAN, and a calculation can end in one that is up to 0.1 eV per atom above the lowest, with another gap and another ranking of the magnetic orders. In our tests, r²SCAN's volumes for metals with moments on uranium ran from 4% too small to 7% too large.", "DFT can miss strong correlation in the 5f bands of uranium, so the real states at the Fermi level may be quite different.", "r²SCAN can give a metal moments that are too large, or that the real one lacks, and can choose the wrong order."], "caution": "The crystal's structure or ground state is in some doubt; see the notes after the results.", "structure": {"origin_choice": 2, "cell": {"a": 3.899, "c": 8.147}, "sites": [["U", "2c", 0.25, 0.25, 0.293], ["As", "2a", 0.75, 0.25, 0], ["P", "2c", 0.25, 0.25, 0.6381]], "relaxed_in": "r²SCAN", "starting_structure": "a calculated one from the Materials Project"}, "values": {"plasma_frequency_eV": 1.43, "rms_fermi_velocity_1e5_m_per_s": 2.07, "resistivity_times_mean_free_path_1e-16_ohm_m2": 66.2, "lowest_plasma_frequency_eV": 0.5, "highest_plasma_frequency_eV": 1.71, "resistivity_times_mean_free_path_along_best_axis_1e-16_ohm_m2": 47.1, "resistivity_times_mean_free_path_along_worst_axis_1e-16_ohm_m2": 343}, "ground_state": {"method": "r²SCAN", "program": "dft", "energy_above_hull_meV_per_atom": 0, "magnetic_order": "antiferromagnetic"}, "notes_on_the_results": {"notes": ["The plasma frequency is 1.71 eV in the ab plane and 0.50 along c, with a root mean square of 1.43. On their own k-mesh, these sums have 0.38 states per eV and atom at the Fermi level.", "The resistivity times λ is 47.1 × 10⁻¹⁶ Ω m² in the ab plane and 343 along c, with a harmonic mean of 66.2.", "The remaining notes are on the crystal's structure and ground state.", "The ground state's moments on uranium are the spins alone, without the orbital moments that spin–orbit coupling brings. The real moments on uranium, and their order, may be quite different, and in many such metals they vanish.", "In its magnetic order, a distortion strains the crystal by up to 1.2% and shifts atoms by up to 0.06 Å, which is averaged out in the structure that is given.", "Spin–orbit coupling takes the ground state's density of states at the Fermi level from 0.38 to 0.47 per eV per atom."]}, "run_times": {"this_property": ["r²SCAN single point with band energies, 9 runs (12 atoms, 336 k-points, spin-polarised): from 77 s (bands at 320 k-points) to 2.1 min (bands at 554 k-points) on 16 vCPUs (AMD EPYC), summing to 14 min.", "BoltzTraP2, band interpolation and Boltzmann transport, 4 runs (12 atoms, 20 bands): from 3 s (88 irreducible k-points) to 14 s (1,663 irreducible k-points) on 4 vCPUs (AMD EPYC), summing to 26 s.", "Together these used 3.9 vCPU-hours."]}}